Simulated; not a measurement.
{"formula": "Ba3Pb2Cl10", "space_group": "R-3m", "property": "electric field gradients and quadrupole couplings", "method": {"name": "r²SCAN+rVV10", "program": "dft", "known_error": "In our tests on 74 crystals, 83 quadrupole couplings of various elements lay typically 10% from the measured ones, and within 25% four times in five, though small ones can be far off."}, "notes": ["The gradients are for atoms at rest. Vzz is the tensor's principal value of largest size. A coupling is the size of eQVzz/h, for the isotope's tabulated quadrupole moment Q (Stone, IAEA, INDC(NDS)-0833, 2021). A site's number counts its element's sites in the structure's order.", "Spin–orbit coupling is left out, which can move the gradients at and beside Pb. In our tests it moved some heavy elements' by next to nothing, and Bi's in Bi₂Se₃ by over half.", "We haven't compared a gradient at Pb with measurement, so the known error doesn't cover it.", "The remaining notes are on the crystal's structure and ground state.", "Without spin–orbit coupling, the gap in r²SCAN+rVV10 of a halide of Tl or Pb is typically about 10% too narrow.", "With spin–orbit coupling a gap in r²SCAN+rVV10 is usually too narrow, so it needn't be nearer the real one than the gap without."], "structure": {"cell": {"a": 5.076, "c": 61.628}, "sites": [["Ba", "3a", 0, 0, 0], ["Ba", "6c", 0, 0, 0.4028], ["Pb", "6c", 0, 0, 0.1978], ["Cl", "6c", 0, 0, 0.0516], ["Cl", "6c", 0, 0, 0.1502], ["Cl", "6c", 0, 0, 0.2462], ["Cl", "6c", 0, 0, 0.3512], ["Cl", "6c", 0, 0, 0.4542]], "relaxed_in": "r²SCAN+rVV10", "starting_structure": "a calculated one, made by putting other elements into a structure from the Materials Project or the Crystallography Open Database and relaxing it with the learned potential PET-OMat"}, "values": {"sites": {"Ba1": {"Vzz_1e21_V_per_m2": 1.11, "asymmetry": 0.0, "isotope": "137Ba", "quadrupole_coupling_size_MHz": 6.33, "highest_NQR_line_MHz": 3.17}, "Ba2": {"Vzz_1e21_V_per_m2": 0.41, "asymmetry": 0.0, "isotope": "137Ba", "quadrupole_coupling_size_MHz": 2.33, "highest_NQR_line_MHz": 1.17}, "Pb": {"Vzz_1e21_V_per_m2": -5.72, "asymmetry": 0.0}, "Cl1": {"Vzz_1e21_V_per_m2": 0.068, "asymmetry": 0.0, "Vzz_axis": "along c (towards a neighbouring Ba)", "isotope": "35Cl", "quadrupole_coupling_size_MHz": 0.135, "highest_NQR_line_MHz": 0.068}, "Cl2": {"Vzz_1e21_V_per_m2": 0.85, "asymmetry": 0.0, "Vzz_axis": "along c (towards a neighbouring Pb)", "isotope": "35Cl", "quadrupole_coupling_size_MHz": 1.68, "highest_NQR_line_MHz": 0.84}, "Cl3": {"Vzz_1e21_V_per_m2": 2.47, "asymmetry": 0.0, "Vzz_axis": "along c (towards a neighbouring Pb)", "isotope": "35Cl", "quadrupole_coupling_size_MHz": 4.88, "highest_NQR_line_MHz": 2.44}, "Cl4": {"Vzz_1e21_V_per_m2": 0.072, "asymmetry": 0.0, "Vzz_axis": "along c (towards a neighbouring Ba)", "isotope": "35Cl", "quadrupole_coupling_size_MHz": 0.142, "highest_NQR_line_MHz": 0.071}, "Cl5": {"Vzz_1e21_V_per_m2": -2.56, "asymmetry": 0.0, "Vzz_axis": "along c (towards a neighbouring Ba)", "isotope": "35Cl", "quadrupole_coupling_size_MHz": 5.07, "highest_NQR_line_MHz": 2.53}}}, "ground_state": {"method": "r²SCAN+rVV10", "program": "dft", "energy_above_hull_meV_per_atom": 27, "magnetic_order": "none"}, "notes_on_the_results": {"notes": ["By Löwdin's projections, Cl2's p orbital along the axis of Vzz holds 1.81 electrons, and the two across it 1.83 each on average; Cl3's p orbital along the axis of Vzz holds 1.80 electrons, and the two across it 1.85 each on average; Cl5's p orbital along the axis of Vzz holds 1.86 electrons, and the two across it 1.82 each on average. These counts move charge from anions to cations, so they compare only between sites with like neighbours, and to about 0.03 electron. In our tests an imbalance of under 0.2 electron followed the gradient poorly."]}, "run_times": {"this_property": ["r²SCAN+rVV10 single point with electric field gradients (15 atoms, 121 k-points): 19 s on 16 vCPUs (Intel Xeon).", "r²SCAN+rVV10 single point (15 atoms, 121 k-points): 9 s on 16 vCPUs (AMD EPYC).", "Together these used 7.5 vCPU-minutes."]}}